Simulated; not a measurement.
{"formula": "SnGe4O9", "space_group": "C2", "property": "Pockels effect", "method": {"name": "r²SCAN perturbation theory for χ⁽²⁾, the Raman tensors, the Born charges and the vibrations at Γ, in a clamped cell at 0 K and at low optical frequency", "program": "The DFT code, with our own scripts for combining those by Veithen, Gonze and Ghosez's formula", "known_error": "In our tests on ten bulk crystals with gaps over 1.5 eV in r²SCAN, a main entry was typically 16% from the measured one and 0.6 to 1.3 times it, but three or four times off against films of AlN and GaN, and other entries were rougher."}, "notes": ["r is in Voigt's notation, with x along a, y along b and z normal to both. Symmetry gives the entries that aren't listed, and all change sign in the inverted crystal.", "Each largest value is over all polarisations of the light and directions of the field. The field's sense, which isn't given, is the one that makes r positive, and its parts' signs follow that.", "A field E changes the refractive index n by −n³rE/2.", "The electrons' and the ions' parts are given for the six largest entries only.", "Where a cation has a lone pair, as Pb, Bi and Sn can, r²SCAN can greatly overstate the polar distortion, as it did in PbTiO₃ and Sn₂P₂S₆.", "The values leave out spin–orbit coupling.", "The remaining notes are on the crystal's structure and ground state.", "The gap in r²SCAN is typically 20 to 30% too narrow, by our tests."], "caution": "Some of these results are doubtful; see the notes after them.", "structure": {"cell": {"a": 7.385, "b": 11.504, "c": 4.645, "beta": 114.76}, "sites": [["Sn", "2a", 0, 0, 0], ["Ge", "2a", 0, 0.708, 0], ["Ge", "2b", 0, 0.5318, 0.5], ["Ge", "4c", 0.2198, 0.3108, 0.3185], ["O", "2a", 0, 0.2709, 0], ["O", "4c", 0.1059, 0.8385, 0.8445], ["O", "4c", 0.1307, 0.5981, 0.8642], ["O", "4c", 0.1983, 0.4434, 0.4966], ["O", "4c", 0.22, 0.7045, 0.3933]], "relaxed_in": "r²SCAN", "starting_structure": "a calculated one from the Open Quantum Materials Database"}, "values": {"largest_r_pm_per_V": 17.0, "largest_n3r_pm_per_V": 125, "largest_n3r_over_the_permittivity_along_the_field_pm_per_V": 4.99, "of_the_largest_r": {"light_polarised": "at θ = 75° from z and φ = 48° from x", "field": "at θ = 61° from z and φ = 18° from x", "electrons_part_pm_per_V": 0.32, "ions_part_pm_per_V": 16.6, "clamped_permittivity_along_the_field": 32.8, "vibrations_that_give_most": [{"frequency_cm-1": 47, "part_pm_per_V": 14.3, "kinetic_energy": "70% on Sn, 19% on Ge and 11% on O"}]}, "of_the_largest_n3r_over_the_permittivity": {"light_polarised": "at θ = 75° from z and φ = 50° from x", "field": "at θ = 88° from z and φ = 57° from x", "refractive_index": 1.944, "r_pm_per_V": 11.7, "electrons_part_pm_per_V": 0.36, "ions_part_pm_per_V": 11.4, "clamped_permittivity_along_the_field": 17.3, "vibrations_that_give_most": [{"frequency_cm-1": 47, "part_pm_per_V": 6.65, "kinetic_energy": "70% on Sn, 19% on Ge and 11% on O"}, {"frequency_cm-1": 130, "part_pm_per_V": 1.44, "kinetic_energy": "69% on Sn and 25% on Ge"}]}, "r_pm_per_V": {"r61": -13.4, "r63": -7.24, "r22": -5.82, "r41": -4.62, "r43": -3.94, "r12": -3.0, "r32": -1.67, "r52": -0.68}, "electrons_parts_pm_per_V": {"r61": -0.29, "r63": -0.04, "r22": -0.25, "r41": -0.03, "r43": 0.02, "r12": -0.29}, "ions_parts_pm_per_V": {"r61": -13.1, "r63": -7.2, "r22": -5.57, "r41": -4.59, "r43": -3.95, "r12": -2.72}, "refractive_indices_for_light_polarised": {"at θ = 44° from z and φ = 180° from x": 1.892, "along b": 1.931, "at θ = 46° from z and φ = 0° from x": 1.972}}, "ground_state": {"method": "r²SCAN", "program": "dft", "energy_above_hull_meV_per_atom": 73, "magnetic_order": "none"}, "notes_on_the_results": {"notes": ["The electrons' response keeps r²SCAN's own gap, which is about 3.9 eV on its k-mesh, though a mesh can miss the band edges. The cell is clamped, as above its acoustic resonances, so the part that a piezoelectric strain adds is left out.", "An error of 0.06 eV/Å² in the force constants could change the largest r by up to about 1.70 pm/V.", "The product n³r is largest for about the same light and field as r.", "The remaining notes are on the crystal's structure and ground state.", "In a separate calculation of its elastic constants at 0 K, a strain lowered the structure's energy, so it came out mechanically unstable. These values are for it undistorted."]}, "run_times": {"this_property": ["r²SCAN DFPT Raman tensors and χ⁽²⁾ with their ground state (14 atoms, 36 k-points, further k-points of its own for the field's response): 67 s on 16 vCPUs (AMD EPYC).", "r²SCAN DFPT Γ-point phonons, permittivity and Born charges with their ground state (14 atoms, 54 k-points, further k-points of its own for the field's response): 28 s on 16 vCPUs (AMD EPYC).", "Together these used 25 vCPU-minutes."]}}